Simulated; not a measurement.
{"material": "amorphous Si₇₃La₂₇ oxynitride with 73% N", "family": "silicate glasses and oxynitrides", "design": {"base": "Si", "second": "La", "second_percent": 27, "third": null, "third_percent": 0, "fourth": null, "fourth_percent": 0, "nitrogen": 73}, "nominal_atomic_percent": {"La": 11.41, "N": 42.15, "O": 15.59, "Si": 30.85}, "method": "One cell of this glass, which learned potentials quenched from the melt and DFT then relaxed. One cell's values scatter about the glass's. Springs kept the hot anions from pairing. So fast a quench leaves more disorder than a real glass has, and the composition may really crystallise or unmix. VASP then calculated the cells in r²SCAN+rVV10 at one k-point, without spin. A cell counts as relaxed if no force is over 0.15 eV/Å. A learned potential proposes how the ions follow a strain or a field, and directions in which it slides are pinned. That can leave one cell's modulus a fifth too high. The moduli are Voigt's averages, an upper bound. Neighbours are counted within 1.32 times the cation's usual distance to its three nearest anions, and their means are over the cations. The mean bond length averages each kind of bond's median. The formation energy is from the elements' crystals and molecules, whose runs had their own cutoff and k-meshes, with no correction. The electrons' responses are plain r²SCAN's. The spectrum is of independent electrons on a finer mesh, with the empty bands raised by HSE06's shift. Tauc's line is fitted where α is 30,000 to 200,000 per cm, and no gap is given where it ends well below the cells' lowest transitions. The index is at 633 nm, from ε∞ in a finite field, with that spectrum's dispersion.", "check_against_measurements": {"summary": "Against measurements on dense films and bulk glasses of oxides and oxynitrides, this method's mean error, and its root-mean-square error in a change, were: density 1% low and 5% (45 cases); Young's modulus 18% low and 21% (29 cases); index 1% high and 3% (34 cases); dielectric constant κ 3% low and 37% (76 cases); Tauc gap 13% low and 23% (31 cases, and 1 with no value). Over amorphous materials of all sorts, they were 1% high and 2% for 50 bond lengths, and 1% high and 13% for 53 coordination numbers. No formation energy or thermal conductivity was compared.", "properties": {"density": {"bar": "met", "least_change_taken_as_resolved": "12%"}, "Young's modulus": {"bar": "missed, with an error in a change of 21% (23% among films), against a bar of 11% and 64% for predicting no change", "least_change_taken_as_resolved": "26%"}, "refractive index": {"bar": "missed, with an error in a change of 4.1% among films, against a bar of 3.5% and 19% for predicting no change", "least_change_taken_as_resolved": "7%"}, "dielectric constant κ": {"bar": "missed, with an error in a change of 37% (45% among films), against a bar of 15% and 90% for predicting no change", "least_change_taken_as_resolved": "45%"}, "Tauc gap": {"bar": "missed, with an error in a change of 23%, against a bar of 9% and 39% for predicting no change", "least_change_taken_as_resolved": "26%"}, "mean bond length": {"bar": "missed, with an error in a change of 2.7% among films, against a bar of 2% and 22% for predicting no change", "least_change_taken_as_resolved": "4%"}, "mean coordination number": {"bar": "missed, with an error in a change of 13% (15% among films), against a bar of 10% and 69% for predicting no change", "least_change_taken_as_resolved": "17%"}}}, "atoms_in_the_cell": {"La": 11, "N": 41, "O": 15, "Si": 30}, "density_g_per_cm3": 4.184, "youngs_modulus_gpa": 157.106, "mean_coordination": 4.707, "mean_bond_length_angstrom": 2.046, "formation_energy_ev_per_atom": -1.82, "static_dielectric_constant": 11.891, "refractive_index": 2.072, "tauc_gap_ev": 3.908, "bulk_modulus_gpa": 106.967, "shear_modulus_gpa": 62.582, "electronic_dielectric_constant": 4.145, "hse06_gap_between_levels_at_gamma_ev": 3.382, "failures": [], "structure_from_the_learned_potential": {"cubic_cell_side_angstrom": 10.836, "positions_angstrom": {"La": [[10.127, 3.593, 3.233], [0.638, 1.76, 7.018], [1.196, 10.023, 2.853], [0.106, 4.053, 9.816], [6.719, 4.766, 8.044], [7.131, 0.006, 6.276], [4.438, 3.001, 5.534], [7.327, 6.262, 4.495], [4.989, 8.251, 8.957], [2.981, 3.353, 2.089], [1.654, 10.433, 9.941]], "N": [[5.753, 0.587, 1.646], [1.118, 7.628, 3.529], [0.596, 5.953, 0.739], [1.618, 6.198, 8.772], [0.277, 5.55, 5.391], [5.788, 7.782, 0.475], [10.443, 1.094, 2.584], [3.725, 9.626, 0.41], [3.176, 1.485, 0.571], [8.218, 10.8, 2.956], [2.913, 9.489, 7.97], [3.08, 5.807, 4.412], [3.766, 8.151, 2.768], [0.831, 8.209, 6.723], [8.509, 0.739, 8.109], [9.374, 4.35, 0.953], [8.781, 8.918, 9.355], [10.566, 10.312, 4.885], [9.771, 6.589, 7.895], [6.349, 1.37, 9.764], [3.154, 6.927, 0.161], [5.496, 5.039, 5.898], [8.809, 7.267, 0.757], [3.489, 7.0, 6.835], [0.424, 8.09, 9.866], [9.755, 5.922, 3.042], [6.331, 1.481, 4.381], [2.611, 4.033, 10.585], [7.167, 5.476, 10.316], [1.325, 1.947, 9.291], [8.954, 9.136, 6.907], [10.27, 9.831, 0.855], [6.812, 3.191, 1.052], [2.588, 4.365, 6.733], [4.358, 5.511, 8.909], [8.44, 3.242, 9.439], [8.35, 1.031, 0.33], [9.072, 1.857, 4.977], [3.354, 9.455, 5.423], [3.461, 0.038, 2.978], [5.154, 0.009, 7.529]], "O": [[4.656, 4.887, 0.967], [5.363, 7.448, 4.83], [5.788, 9.829, 3.933], [8.466, 5.07, 6.193], [1.676, 3.529, 4.25], [2.88, 1.155, 6.412], [10.558, 3.928, 7.437], [9.626, 7.732, 4.915], [3.983, 2.245, 8.848], [7.746, 3.908, 3.804], [6.771, 5.785, 2.112], [0.091, 10.53, 8.196], [6.997, 7.346, 7.795], [6.057, 2.437, 7.255], [5.026, 3.742, 3.106]], "Si": [[7.088, 6.708, 0.627], [3.599, 10.604, 6.837], [3.006, 5.617, 7.838], [0.452, 7.357, 8.234], [1.848, 4.814, 5.288], [2.803, 2.437, 9.979], [5.354, 1.497, 8.425], [4.205, 8.099, 1.021], [6.68, 1.537, 0.593], [6.517, 0.256, 3.136], [7.974, 4.078, 0.022], [2.659, 7.115, 3.476], [9.368, 10.165, 8.288], [4.148, 9.556, 3.858], [7.633, 2.478, 4.425], [10.297, 8.938, 5.842], [9.971, 5.245, 6.723], [9.569, 0.537, 3.984], [4.475, 6.312, 5.538], [9.842, 5.968, 1.343], [9.703, 8.513, 10.757], [5.92, 4.358, 1.897], [1.492, 6.835, 10.497], [9.305, 0.258, 1.501], [8.515, 7.815, 8.014], [2.563, 8.448, 6.651], [3.77, 5.302, 10.481], [8.091, 1.6, 9.483], [4.041, 0.21, 1.344], [10.672, 6.716, 4.155]]}}, "structure_relaxed_by_dft": {"cubic_cell_side_angstrom": 10.812, "positions_angstrom": {"La": [[10.111, 3.581, 3.201], [0.631, 1.745, 6.983], [1.23, 9.994, 2.815], [0.109, 4.064, 9.767], [6.71, 4.728, 8.009], [7.1, 10.803, 6.256], [4.404, 2.973, 5.483], [7.332, 6.257, 4.468], [4.964, 8.188, 8.912], [2.93, 3.407, 2.097], [1.632, 10.42, 9.939]], "N": [[5.746, 0.603, 1.645], [1.102, 7.638, 3.556], [0.647, 5.975, 0.816], [1.622, 6.179, 8.755], [0.255, 5.522, 5.369], [5.776, 7.803, 0.483], [10.448, 1.102, 2.571], [3.674, 9.635, 0.445], [3.126, 1.501, 0.612], [8.216, 10.791, 2.949], [2.903, 9.432, 7.97], [3.046, 5.768, 4.393], [3.727, 8.137, 2.763], [0.825, 8.174, 6.698], [8.506, 0.759, 8.076], [9.379, 4.367, 0.931], [8.757, 8.896, 9.324], [10.584, 10.305, 4.883], [9.74, 6.564, 7.865], [6.351, 1.415, 9.738], [3.176, 6.935, 0.125], [5.473, 4.995, 5.881], [8.801, 7.264, 0.753], [3.481, 6.955, 6.808], [0.412, 8.05, 9.847], [9.704, 5.921, 3.043], [6.343, 1.473, 4.395], [2.612, 4.039, 10.553], [7.149, 5.495, 10.288], [1.295, 1.96, 9.28], [8.936, 9.129, 6.88], [10.273, 9.824, 0.833], [6.813, 3.208, 1.052], [2.56, 4.322, 6.725], [4.363, 5.477, 8.877], [8.432, 3.267, 9.407], [8.345, 1.039, 0.32], [9.083, 1.872, 4.969], [3.374, 9.418, 5.434], [3.476, 0.043, 3.008], [5.162, 10.767, 7.563]], "O": [[4.644, 4.893, 0.975], [5.342, 7.4, 4.786], [5.797, 9.802, 3.931], [8.424, 5.039, 6.172], [1.662, 3.473, 4.259], [2.888, 1.129, 6.43], [10.518, 3.901, 7.406], [9.582, 7.724, 4.909], [3.953, 2.189, 8.855], [7.718, 3.904, 3.774], [6.748, 5.787, 2.109], [0.096, 10.49, 8.171], [6.972, 7.333, 7.739], [6.017, 2.403, 7.223], [4.989, 3.725, 3.094]], "Si": [[7.072, 6.721, 0.627], [3.608, 10.547, 6.85], [3.004, 5.574, 7.813], [0.45, 7.33, 8.212], [1.823, 4.781, 5.285], [2.778, 2.432, 9.981], [5.335, 1.47, 8.413], [4.188, 8.108, 1.026], [6.677, 1.555, 0.595], [6.515, 0.268, 3.137], [7.965, 4.098, 0.017], [2.627, 7.075, 3.442], [9.34, 10.15, 8.263], [4.153, 9.515, 3.869], [7.629, 2.497, 4.458], [10.286, 8.93, 5.824], [9.934, 5.223, 6.691], [9.574, 0.544, 3.98], [4.455, 6.268, 5.506], [9.839, 5.976, 1.353], [9.69, 8.503, 10.725], [5.907, 4.35, 1.899], [1.503, 6.821, 10.482], [9.301, 0.269, 1.49], [8.494, 7.8, 7.979], [2.554, 8.404, 6.631], [3.781, 5.296, 10.452], [8.088, 1.622, 9.448], [4.025, 0.241, 1.369], [10.634, 6.707, 4.149]]}}, "run_times": ["melt and quench on the learned potential PET-MAD-S 1.6 (with VASP's single points, to correct its pressure), 6 runs (97 to 102 atoms): 4,301 to 6,828 s each on 4 vCPUs (AMD EPYC, Intel Xeon).", "r²SCAN+rVV10 relaxation in VASP, 6 runs (97 to 102 atoms): 386 to 1,906 s each on 16 vCPUs (AMD EPYC).", "r²SCAN response to a field in VASP, 4 runs (97 atoms): 1,183 to 2,634 s each on 16 vCPUs (AMD EPYC, Intel Xeon).", "r²SCAN+rVV10 force constants in VASP, 4 runs (97 atoms): 827 to 1,343 s each on 16 vCPUs (AMD EPYC).", "r²SCAN+rVV10 elastic constants in VASP, 6 runs (97 to 102 atoms): 860 to 2,378 s each on 16 vCPUs (AMD EPYC, Intel Xeon).", "HSE06 levels in VASP, 4 runs (97 atoms): 219 to 263 s each on 16 vCPUs (AMD EPYC).", "r²SCAN optical spectrum in VASP, 4 runs (97 atoms): 861 to 1,294 s each on 16 vCPUs (AMD EPYC)."]}